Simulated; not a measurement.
{"formula": "Cs2PdHg2H4", "space_group": "I4/mmm", "property": "relaxed structure and formation energy", "method": {"name": "r²SCAN", "program": "dft", "known_error": "On compounds other than oxides and halides in our tests, it missed measured formation enthalpies by 0.06 eV per atom and volumes by 1.6% on average. Its competing phases and elements may have used any of our builds. Put on one zero, their energies agreed within 0.13 meV per atom in nine of ten, but about one magnetic run in fifty ended in another state."}, "notes": ["A learned potential took the relaxation's first steps, and DFT finished it. No distortion of lower symmetry was looked for, except any that an order of spins or orbitals brings, so the crystal may be unstable against one.", "The values with spin–orbit coupling rest on a further run, with no atom moved. All the others leave it out.", "The hull is built from a list of measured and predicted phases of these elements, in the same method. Most of those were relaxed by a learned potential and then loosely by DFT, which in a few left the potential's cell as it was.", "In our tests the cohesive energies of 22 transition metals missed by 0.4 eV per atom on average, and a compound carries its elements' errors in proportion.", "The formation energy leaves out zero-point energy, which matters with so much hydrogen.", "The formation energy is relative to bcc Cs, fcc Pd (ferromagnetic in r²SCAN, unlike the real metal; the moments lower that metal by about 10 meV per Pd atom), solid Hg and H₂ molecules.", "Our list of phases has no other structure of this formula, so none was compared.", "With spin–orbit coupling a gap in r²SCAN is usually too narrow, so it needn't be nearer the real one than the gap without."], "caution": "Some of these results are doubtful; see the notes after them.", "structure": {"cell": {"a": 7.125, "c": 8.621}, "sites": [["Cs", "4d", 0, 0.5, 0.25], ["Pd", "2a", 0, 0, 0], ["Hg", "4e", 0, 0, 0.3229], ["H", "8h", 0.1645, 0.1645, 0]], "relaxed_in": "r²SCAN", "before_relaxation": {"source": "a calculated one from the Alexandria database", "space_group": "I4/mmm", "cell": {"a": 7.145, "c": 8.656}, "sites": [["Cs", "4d", 0, 0.5, 0.25], ["Pd", "2a", 0, 0, 0], ["Hg", "4e", 0, 0, 0.3241], ["H", "8h", 0.1658, 0.1658, 0]]}}, "values": {"formation_energy_eV_per_atom": -0.239, "energy_above_hull_meV_per_atom": 54, "cohesive_energy_eV_per_atom": 1.99, "band_gap_eV": 0.56, "gap_is_direct": false, "least_direct_gap_eV": 0.62, "density_g_per_cm3": 5.9, "volume_Å3_per_atom": 24.31, "magnetic_order": "none", "formation_energy_with_spin_orbit_eV_per_atom": -0.235, "band_gap_with_spin_orbit_eV": 0.44, "least_direct_gap_with_spin_orbit_eV": 0.52, "dimensions_of_bonding": 3, "is_polar": false, "nearest_neighbours_Å": {"Pd–H": 1.66, "Pd–Hg": 2.78, "Cs–H": 3.43}, "neighbours": {"Cs": "8 H at 3.43 Å and 4 Hg at 3.62 Å", "Pd": "4 H at 1.66 Å and 2 Hg at 2.78 Å (Hg–Pd–Hg 180°) [PdH₄ square]", "Hg": "1 Pd at 2.78 Å, 1 Hg at 3.05 Å (Pd–Hg–Hg 180°) and 4 Cs at 3.62 Å", "H": "1 Pd at 1.66 Å and 4 Cs at 3.43 Å"}, "lowest_mixture_of_other_formulas": [{"formula": "Cs2PdH6", "space_group": "Fm-3m", "share_of_atoms": 0.588, "formation_energy_eV_per_atom": -0.288, "structure_is_by_analogy": true}, {"formula": "CsPdHg3", "space_group": "Pm-3m", "share_of_atoms": 0.163, "formation_energy_eV_per_atom": -0.32, "structure_is_from": "OQMD"}, {"formula": "Cs5Hg19", "space_group": "I4/m", "share_of_atoms": 0.157, "formation_energy_eV_per_atom": -0.252, "structure_is_from": "the Materials Project"}, {"formula": "Cs2PdH4", "space_group": "P4_2/mnm", "share_of_atoms": 0.091, "formation_energy_eV_per_atom": -0.352, "structure_is_from": "the Materials Project"}], "energy_above_that_mixture_meV_per_atom": 54}, "notes_on_the_results": {"notes": ["With a gap as narrow as this crystal's, r²SCAN can put the wrong valley lowest, as it does in Ge.", "No moments survive from a start with parallel spins.", "The band gap is indirect, from a point near k = (0.13, 0.03, 0.46) to a point near k = (0.32, 0.32, 0.5). The least direct gap lies at a point near k = (0.31, 0.31, 0.5). Here k is in the reciprocal axes of the conventional cell.", "Without spin–orbit coupling, a narrow gap in r²SCAN of a compound of Sb, Te, Hg or Tl can be too wide as well as too narrow."]}, "run_times": {"relaxation_and_ground_state": ["The learned potential PET-MAD, first guess at the structure, which DFT may not use (9 atoms): 20 s on 4 vCPUs (AMD EPYC).", "r²SCAN single point, 3 runs (9 atoms): from 6 s (75 k-points) to 11 s (75 k-points, spin-polarised) on 4 vCPUs (Intel Xeon), summing to 26 s.", "r²SCAN relaxation, 2 runs (9 atoms): 8 s (75 k-points, 6 steps) and 27 s (192 k-points, 5 steps) on 4 vCPUs (Intel Xeon).", "r²SCAN single point with band energies, 4 runs (9 atoms, 5×5×5 k-mesh): from 13 s (bands at 25 k-points) to 21 s (bands at 45 k-points) on 4 vCPUs (Intel Xeon), summing to 67 s.", "r²SCAN+SOC single point with band energies, 2 runs (9 atoms, 75 k-points): 11 s (bands at 11 k-points) and 16 s (with a search for the band edges over many further k-points) on 16 vCPUs (Intel Xeon).", "Together these used 17 vCPU-minutes."]}}